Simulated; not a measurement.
{"formula": "PbCrO(BO3)", "space_group": "Pnma", "property": "surface energy and band edges", "of": {"face": "(1 0 1)", "termination": "B, with Pb at 0.29 Å beneath it as cut"}, "method": {"name": "r²SCAN+U (U = 1 eV on Cr) on a slab, with HSE06 for the band edges that are marked so", "program": "dft", "known_error": "Magnets with a gap are untested, and on ten faces of other crystals ionisation energies were on average 0.8 eV too low in r²SCAN and 0.4 eV off in HSE06, and up to 1.7 and 1.1 too low. No slab in those tests had a U."}, "notes": ["The slab was started in the crystal's magnetic order, and no other was tried at the face.", "The band edges are the crystal's own, and leave out the face's states in the gap.", "The moments are sizes, for each element's outermost atoms, however deep those lie. Each is within a sphere whose radius is about 0.4 of its atom's shortest bond, so a change in that bond at the face changes the value by that alone.", "The cut parts a slightly buckled plane of atoms, and a face that ends in the whole plane can have very different values.", "The cut breaks 3.1 B–O (1.38 Å) and 3.1 Pb–O (2.32 Å) bonds per nm², for the two new faces together.", "With a U, the d or f electrons at a face may have several states, and no other was sought.", "The slab is bare and stoichiometric. A learned potential (PET-OMat) chose its cut and starting positions, from which r²SCAN+U relaxed it, with its middle held. A reconstruction may have been missed.", "The remaining notes are on the crystal's structure and ground state.", "In our tests on oxides, the gap in r²SCAN with a U missed measured ones by 0.5 eV on average, and was about as often too wide as too narrow.", "With spin–orbit coupling a gap in r²SCAN+U is usually too narrow, so it needn't be nearer the real one than the gap without.", "r²SCAN+U can choose the wrong magnetic order, or give one to a crystal that really has none."], "caution": "Some of these results are doubtful; see the notes after them.", "structure": {"cell": {"a": 7.079, "b": 5.974, "c": 8.087}, "sites": [["Pb", "4c", 0.0698, 0.25, 0.3654], ["Cr", "4a", 0, 0, 0], ["B", "4c", 0.276, 0.25, 0.7652], ["O", "4c", 0.1688, 0.25, 0.9084], ["O", "4c", 0.3973, 0.25, 0.3772], ["O", "8d", 0.1695, 0.5501, 0.195]], "relaxed_in": "r²SCAN+U (U = 1 eV on Cr)", "starting_structure": "a measured one from the Crystallography Open Database", "slab": {"atoms": 84, "thickness_A": 16.0, "surface_cell": {"a": 5.97, "b": 10.75, "gamma": 90.0}}}, "values": {"surface_energy_J_per_m2": 0.82, "ionisation_energy_eV": 5.12, "electron_affinity_eV": 2.66, "ionisation_energy_hse06_eV": 5.79, "electron_affinity_hse06_eV": 2.39, "gap_at_face_eV": 1.8, "filled_surface_states_above_valence_top_eV": 0.66, "tensile_surface_stress_averaged_over_directions_N_per_m": 0.4, "outer_atoms_move_out_from_slab_middle_A": {"B": -0.52}, "moment_within_spheres_of_topmost_atoms_μB": {"Cr": 2.41}, "their_moment_within_spheres_in_the_crystal_μB": {"Cr": 2.4}}, "ground_state": {"method": "r²SCAN+U", "program": "dft", "energy_above_hull_meV_per_atom": 0, "magnetic_order": "antiferromagnetic"}, "notes_on_the_results": {"notes": ["Relaxing moves Pb atoms by up to 1.1 Å, so the values are of a face that has rearranged, and may no longer end as it was cut.", "The values leave out spin–orbit coupling, which takes the crystal's gap from 2.46 to 2.27 eV, and can move both band edges.", "Another cut of this face gives 1.0 J/m²."]}, "run_times": {"this_property": ["The learned potential PET-OMat, first guess at the structure, which DFT may not use (28 atoms): 14 s on 4 vCPUs (AMD EPYC).", "The learned potential PET-OMat, screening and relaxations of candidate slabs, 4 runs: from 98 s (at most 96 atoms, 1 face) to 7.7 min (at most 96 atoms, 8 faces) on 16 vCPUs (AMD EPYC), summing to 17 min.", "r²SCAN+U relaxation in a fixed cell, 8 runs (spin-polarised, cell with vacuum): from 50 s (56 atoms, 6 k-points, 6 steps) to 94 s (84 atoms, 6 k-points, 7 steps) on 16 vCPUs (AMD EPYC), summing to 8.9 min.", "r²SCAN+U single point, 15 runs (spin-polarised): from 7 s (28 atoms, 36 k-points) to 90 s (84 atoms, 12 k-points, cell with vacuum) on 16 vCPUs (AMD EPYC), summing to 10 min.", "r²SCAN+U single point with band energies, 4 runs (84 atoms, spin-polarised, cell with vacuum): from 2.0 min (8 k-points, bands at 18 k-points) to 2.5 min (12 k-points, bands at 22 k-points) on 16 vCPUs (AMD EPYC), summing to 9.0 min.", "r²SCAN+U single point with band energies (28 atoms, 24 k-points, bands at 1 k-point, spin-polarised): 45 s on 4 vCPUs (Intel Xeon).", "HSE06 single point with band energies (28 atoms, 24 k-points, bands at 3 k-points, spin-polarised): 62 s on 16 vCPUs (AMD EPYC).", "HSE06 single point, 4 runs (56 atoms, 6 k-points, spin-polarised, cell with vacuum): 2.8 to 5.5 min each on 16 vCPUs, summing to 16 min.", "Together these used 17 vCPU-hours.", "These runs were for 4 cuts of its faces together."]}}